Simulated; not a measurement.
{"formula": "La2Ir4GeAs3", "space_group": "P-4m2", "property": "optical response and colour of a metal", "method": {"name": "r²SCAN", "program": "dft", "known_error": "In our tests on 21 metals, its reflectance near 633 nm missed the measured one by 4 percentage points in the median, but by 19 to 28 in copper, TiN and AuAl₂, and in an earlier test by 38 in VN."}, "notes": ["The spectrum is that of independent particles, without local fields or spin–orbit coupling. The free electrons' damping isn't calculated, but taken as 0.1 eV. The transitions between bands are smeared by 0.1 eV, and their lifetimes, which would smooth peaks and dips, are left out.", "A reflectance is a flat surface's at normal incidence, and the colour is that of its mirror reflection in daylight. They and ε are means over polarisations. The film is free-standing and has that mean ε, and the sunlight is AM1.5G. The sphere is far smaller than the wavelength, and a value for a range is a mean over photon energy.", "r²SCAN misplaces the f levels of La, so the transitions from or to them are unreliable.", "The lowest plasmon is taken as the first energy at which ε₁ rises through zero with an ε₂ under 2, or under 5 if that zero is sharp. The strongest peak of energy loss can lie far higher. Over 8 eV ε₁ often grazes zero, so the plasmon can be many eV wide, and another zero could have counted. Its energy hasn't been tested against measurement."], "structure": {"cell": {"a": 4.284, "c": 10.142}, "sites": [["La", "2g", 0, 0.5, 0.2554], ["Ir", "1a", 0, 0, 0], ["Ir", "1b", 0.5, 0.5, 0], ["Ir", "2g", 0, 0.5, 0.6211], ["Ge", "1c", 0.5, 0.5, 0.5], ["As", "1d", 0, 0, 0.5], ["As", "2g", 0, 0.5, 0.8625]], "relaxed_in": "r²SCAN", "starting_structure": "a calculated one from the Alexandria database"}, "values": {"unscreened_plasma_energy_of_free_electrons_eV": 3.55, "least_unscreened_plasma_energy_over_polarisations_eV": 2.66, "polarisation_of_plasmon_and_onset": "across c", "lowest_plasmon_eV": 17.84, "interband_onset_eV": null, "reflectance_percent": {"450 nm": 43, "550 nm": 42, "633 nm": 45, "650 nm": 46}, "permittivity_at_633_nm": {"ε1": 3.4, "ε2": 15}, "interband_ε2": {"0.5 eV": 42, "0.75 eV": 24, "1 eV": 20, "1.25 eV": 23, "1.5 eV": 20, "2 eV": 14, "3 eV": 13, "5 eV": 10}, "colour_CIELAB": {"L*": 71, "a*": 3, "b*": 0, "C*": 3}, "sunlight_absorbed_by_an_opaque_piece_percent": 50, "daylight_through_a_10_nm_film_percent": 32, "width_of_hyperbolic_range_eV": 0.0, "absorption_of_a_small_sphere_in_water_um2_per_um3": {"400 to 700 nm": 14, "700 to 1350 nm": 6.5}, "mean_interband_ε2_from_800_to_2500_nm": 24}, "ground_state": {"method": "r²SCAN", "program": "dft", "energy_above_hull_meV_per_atom": 29, "magnetic_order": "none"}, "notes_on_the_results": {"notes": ["The free electrons' plasma energy is 3.55 eV (3.9 across c and 2.7 along c). The plasmon is given for light polarised across c, where the crystal conducts best. That polarisation's ε₁ first rises through zero at 0.99 eV, but with an ε₂ of 17 that is too damped to count as a plasmon. The lowest zero that is sharp, or has little loss, is the plasmon at 17.84 eV.", "For light polarised across c, the ε₂ of the transitions between bands is already over 1 at 0.3 eV, the lowest energy that is looked at, so no onset is given. A clear window, in which it stays under 1 just above the plasmon, is looked for only where the plasmon lies under 5 eV.", "At 633 nm, depending on the polarisation, it reflects 45% across c and 47% along c, a contrast of 3 points by the unrounded values.", "The absorption of a small sphere of it in water has no strong, clear peak between 0.5 and 5 eV, but rises to 42 μm² per μm³ by 5 eV. The sphere's plasmon needs ε₁ near −3.5 and a small ε₂.", "From 1.24 eV to 1.84 eV, ε₁ is negative for one polarisation and positive for another, and that is the widest of several such stretches. But to count as hyperbolic it has to be larger in size than ε₂ in both, and no such range is 0.05 eV wide. Within that stretch it comes nearest at 1.56 eV, where ε is 3.9 + 20i across c and −4.0 + 21i along c."]}, "run_times": {"this_property": ["r²SCAN single point with independent-particle optics (10 atoms, 294 k-points, 147-point k-mesh for the optics, 175 bands, k·p interpolation between the k-points): 96 s on 4 vCPUs (AMD EPYC)."]}}